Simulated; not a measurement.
{"formula": "CaBiInCl6", "space_group": "P-31c", "property": "refractive index and optical absorption", "method": {"name": "r²SCAN with spin–orbit coupling, by independent particles, with the shift that would give HSE06's gap without the coupling, and without excitons, local fields or phonons", "program": "dft", "known_error": "In our tests it missed 15 measured gaps of compounds of Tl, Pb or Bi by 0.4 eV on average, mostly too low, and eight refractive indices were 4% too high."}, "notes": ["Each transition is smeared by 0.1 eV, which limits how well an onset is placed.", "The remaining notes are on the crystal's structure and ground state.", "Without spin–orbit coupling, the gap in r²SCAN+rVV10 of a compound of Pb, Bi or Po can be far wider than the real one, as it is in PbTe and Bi₂Te₃.", "With spin–orbit coupling a gap in r²SCAN+rVV10 is usually too narrow, so it needn't be nearer the real one than the gap without."], "structure": {"cell": {"a": 7.107, "c": 12.985}, "sites": [["Ca", "2c", "1/3", "2/3", 0.25], ["Bi", "2d", "2/3", "1/3", 0.25], ["In", "2b", 0, 0, 0], ["Cl", "12i", 0.0013, 0.3703, 0.6314]], "relaxed_in": "r²SCAN+rVV10", "starting_structure": "a calculated one from the Alexandria database"}, "values": {"refractive_index_at_long_wavelengths": 1.98, "electronic_permittivity": 3.92, "refractive_index_at_589_nm": 2.11, "refractive_index_at_589_nm_by_polarisation": {"across c": 2.12, "along c": 2.11}, "birefringence_at_long_wavelengths": 0.013, "birefringence_at_589_nm": 0.002, "abbe_number": null, "onset_of_direct_absorption_at_1_per_μm_eV": 2.59, "onset_above_band_gap_eV": 0.02, "onset_of_direct_absorption_at_10_per_μm_eV": 2.83, "direct_absorption_at_589_nm_per_μm": 0, "efficiency_of_an_ideal_solar_cell_0.5_μm_thick_by_direct_absorption_percent": 9.5}, "ground_state": {"method": "r²SCAN+rVV10", "program": "dft", "energy_above_hull_meV_per_atom": 84, "magnetic_order": "none"}, "notes_on_the_results": {"notes": ["Every transition is moved up by 0.46 eV, which without the coupling would make the least direct gap 3.73 eV, as in HSE06. The coupling narrows r²SCAN's least direct gap by 1.15 eV, to 2.12 eV, which the shift makes 2.58 eV. It narrows r²SCAN's band gap by 1.13 eV, and the same change turns the 3.70 eV in HSE06 into 2.57 eV.", "The polarisations' onsets lie close together: their spread, from where one reaches 1 per μm to where all do, is 0.02 eV.", "Up to 10 eV, the mean ε₂, smoothed by 0.1 eV, has peaks of 2.2 at 3.0 eV, 2.7 at 4.1 eV, 5.5 at 5.6 eV and 4.6 at 7.1 eV.", "The mean index rises by 0.2124 from 656 to 486 nm, for an Abbe number of 5.3, which doesn't count, since the crystal absorbs at or near those wavelengths.", "Sunlight (AM1.5G) offers 5.4 mA/cm² above the band gap of 2.57 eV, of which a film 500 nm thick on a mirror, with no reflection at its front, absorbs 4.5. With only the radiative loss of a perfect absorber with that gap, a film's efficiency would be 9.5%.", "Without the coupling, by the same functional and shift, absorption would reach 1 per μm at 3.73 eV, which is 0.03 eV above its band gap of 3.70 eV; the index at 589 nm would be 2.02; the Abbe number would be 15.5; a film's efficiency would be 0.4%."]}, "run_times": {"this_property": ["r²SCAN single point, 2 runs (18 atoms): 14 s (32 k-points) and 20 s (75 k-points) on 4 vCPUs (Intel Xeon).", "r²SCAN single point with band energies, 3 runs (18 atoms, 32 k-points): from 6 s to 13 s (both of those: bands at 24 k-points) on 16 vCPUs, summing to 28 s.", "HSE06 single point with band energies (18 atoms, 12 k-points, bands at 6 k-points): 26 s on 16 vCPUs (AMD EPYC).", "r²SCAN+SOC single point with band energies (18 atoms, 32 k-points, with a search for the band edges over many further k-points): 12 s on 16 vCPUs (AMD EPYC).", "r²SCAN+SOC single point with independent-particle optics (18 atoms, 48 k-points, 1,296-point k-mesh for the optics, 378 bands): 17 min on 16 vCPUs (Intel Xeon).", "r²SCAN single point with independent-particle optics (18 atoms, 48 k-points, 1,296-point k-mesh for the optics, 189 bands): 54 s on 16 vCPUs (AMD EPYC).", "r²SCAN single point with independent-particle optics (18 atoms, 48 k-points, 189 bands, k·p interpolation between the k-points): 1.8 min on 4 vCPUs (Intel Xeon).", "Together these used 5.2 vCPU-hours."]}}